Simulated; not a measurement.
{"formula": "NiRe2O8·4H2O", "space_group": "P-1", "property": "magnetic ordering temperature, exchange couplings and magnons", "method": {"name": "r²SCAN+U+rVV10 (U = 2.4 eV on Ni) fit to collinear orders' energies, with a classical Monte Carlo", "program": "The DFT code and UppASD 6.0.2", "known_error": "On oxides and fluorides with a U it was mostly too low, and came within a quarter of the measured ordering temperature for 7 of 9 in our first test but only 1 of 11 in a second, where it gave 0.1 to 2 times the measured one, and it was far too high for a ferromagnetic iodide."}, "notes": ["These values belong to the calculated collinear order, which may well not be the real one, and another order would have others.", "The couplings are from the energies of collinear orders, with the relaxed crystal held. 14 runs were made, in cells of up to 46 atoms. The k-meshes have 18 to 24 points.", "The Curie–Weiss temperature is much rougher than an ordering temperature, and can have the wrong sign where couplings compete.", "With the same couplings, quantum spins S would have mean-field and Curie–Weiss temperatures (S + 1)/S times as large as these classical ones.", "With a U the couplings and magnons may still be too strong. Classical spins order too low, which can hide that in the temperature.", "The values leave out spin–orbit coupling.", "The remaining notes are on the crystal's structure and ground state.", "In our tests on oxides of divalent Mn or Ni, the gap in r²SCAN with a U was mostly too narrow, by up to 1.8 eV.", "r²SCAN+U+rVV10 can choose the wrong magnetic order, or give one to a crystal that really has none."], "caution": "Some of these results are doubtful; see the notes after them.", "values": {"curie_temperature_K": null}, "structure": {"cell": {"a": 6.807, "b": 6.289, "c": 6.89, "alpha": 66.06, "beta": 70.04, "gamma": 72.07}, "sites": [["Ni", "1a", 0, 0, 0], ["Re", "2i", 0.4269, 0.6727, 0.7108], ["O", "2i", 0.0188, 0.3341, 0.7822], ["O", "2i", 0.1225, 0.0837, 0.1849], ["O", "2i", 0.2984, 0.8993, 0.8197], ["O", "2i", 0.3031, 0.3191, 0.3863], ["O", "2i", 0.3263, 0.7186, 0.496], ["O", "2i", 0.386, 0.4047, 0.9112], ["H", "2i", 0.1259, 0.3303, 0.6459], ["H", "2i", 0.104, 0.5457, 0.2598], ["H", "2i", 0.1951, -0.0433, 0.2915], ["H", "2i", 0.2198, 0.1928, 0.0925]], "relaxed_in": "r²SCAN+U+rVV10 (U = 2.4 eV on Ni)", "starting_structure": "a measured one from the Crystallography Open Database"}, "ground_state": {"method": "r²SCAN+U+rVV10", "program": "dft", "energy_above_hull_meV_per_atom": 0, "magnetic_order": "ferromagnetic", "kind_of_order_is_decided_in_this_method": false}, "notes_on_the_results": {"notes": ["The fit is too poor for any of the figures below to be given as a value. Such a misfit comes from couplings of more than two spins, from orbitals that are filled differently in different orders, or from longer couplings than could be fitted.", "They are fitted to E = −Σ J e·e over pairs of unit vectors, so a positive J favours parallel spins. There are 6 couplings, out to 7.9 Å, which take in those of longer bonds. Of the couplings, 3 are too small to tell from none, and taken as none. The fit misses the energies by 0.01 meV per spin, where those energies span 0.17 meV per spin. The spins are Ni 2.0 μB, by the orders' net moments.", "The chief couplings in meV, each with the first atom's number of such neighbours: Ni–Ni −0.04 (2 at 6.29 Å), −0.03 (2 at 6.89 Å), −0.02 (2 at 7.72 Å).", "All of one atom's couplings add up to: Ni −0.17 meV.", "Cooled in UppASD, the model ends in another collinear order, 0.17 meV per spin below this order. In that state the Ni–Ni pairs at 6.29 Å that are parallel in this order have a mean cosine of −1.00, and the Ni–Ni pairs at 6.89 Å that are parallel in this order have a mean cosine of −1.00.", "In a classical Monte Carlo (UppASD) the cooled state orders at 0.47 K, against 0.67 K in mean field. That state isn't the collinear order that was calculated. The Curie–Weiss temperature is −0.67 K for these classical spins.", "The remaining notes are on the crystal's structure and ground state.", "Its volume ends 8% smaller and its cell's b ends 7% shorter than in the measured structure from which it began. The calculation leaves out thermal and zero-point expansion.", "The magnetic order is undecided, since the lowest states are too close to rank with confidence.", "The gap depends on the order: in r²SCAN+U+rVV10 and on the same k-points, another state, with opposed spins and no net moment, has a gap that is 0.10 eV wider."]}, "run_times": {"this_property": ["r²SCAN+U+rVV10 single point, 14 runs (46 atoms, spin-polarised): from 11 s (18 k-points) to 20 s (24 k-points) on 16 vCPUs (AMD EPYC), summing to 3.5 min.", "UppASD, classical Heisenberg Monte Carlo temperature scan with the model's ground state (1 spin and 3 couplings per cell, supercells of some thousands of spins): 27 s on 16 vCPUs (AMD EPYC).", "Together these used 63 vCPU-minutes."]}}